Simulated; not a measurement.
{"material": "amorphous SiO₂/largely crystalline HfO₂ with an oxide layer of 50% Ca and 50% Mg", "family": "dipole layers between amorphous silica and largely crystalline hafnia", "design": {"dopant": "Mg", "codopant": "Ca", "share": 50}, "added_cations_1e14_per_cm2": {"Ca": 3.63, "Mg": 3.63}, "method": "Learned potentials made this structure. NEP89 quenched the two films, and PET-MAD relaxed them, and then, with every mass set to 25 u, melted the middle of the stack at 5000 K, held it at 3200 K for 4.5 ps, cooled it to 1400 K in 9 ps and then to 100 K, and relaxed it. r²SCAN at 500 eV (PAW, Γ point, dipole correction) then relaxed it for up to 12 steps, towards 0.12 eV/Å. Atoms tagged 0 stayed where the potentials put them, and those tagged 2 moved as one body. The undoped stacks' and crystalline oxides' values were calculated beforehand in the DFT code, with the same PAW files. A threshold shift is the vacuum step of a blank, which is the same stack with a layer of HfO₂, less this stack's.", "check_against_measurements": "This method missed its check: for six elements, differences between mean shifts were 0.32 V off, where 0.25 was allowed and predicting no change gives 0.44. That supports a large change's direction, and not its size. The other quantities are unchecked. No measured shift was compared for Ca.", "limits": "There is no silicon channel, gate metal or fixed charge, and the layer was put at the interface by hand. The potentials have no explicit long-range electrostatics. PET-MAD's energies favour large dipoles more than r²SCAN's do, so it probably exaggerates differences between layers. The slab's free faces can set its gap. The melt's height is fixed by an assumed volume for each oxide, which the added thickness mostly repeats.", "note": "This is one small glass. Its step scatters from glass to glass by 0.6 to 1.2 V, depending on the layer, so only the mean of many is a prediction. A state's shares are as the DFT code divides it among the atoms, and another division would give other shares.", "zero_of_the_shifts": "The blank only adds HfO₂ to HfO₂, which should shift nothing, yet its vacuum step lies 0.26 ± 0.05 V from that of the stack with no layer, for an unknown cause. So the zero of these shifts is unsure by about that much, and those from the blank were mostly more negative than the measured ones.", "threshold_shift_of_all_cells_V": {"mean": -0.598, "standard_error": 0.076, "cells": 128, "mean_from_the_stack_with_no_layer": -0.333}, "r2SCAN": {"vacuum_step_hafnia_less_silica_eV": -0.354, "slab_gap_eV": 4.214, "highest_filled_state_shares": {"O": 0.95, "Si": 0.0, "Hf": 0.04, "Mg": 0.0, "Ca": 0.0}, "lowest_empty_state_shares": {"O": 0.6, "Si": 0.11, "Hf": 0.09, "Mg": 0.09, "Ca": 0.1}, "threshold_shift_V": -1.468, "largest_force_left_eV_per_angstrom": 0.08, "dopants": {"Ca": {"effective_coordination_number": 4.4, "oxygen_bond_angstrom": 2.324, "share_of_its_oxygens_on_Si": 0.5, "share_of_its_oxygens_on_Hf": 0.57}, "Mg": {"effective_coordination_number": 4.16, "oxygen_bond_angstrom": 2.048, "share_of_its_oxygens_on_Si": 0.56, "share_of_its_oxygens_on_Hf": 0.56}}, "Si_O_Si_bridges": 41, "oxygens_on_one_Si": 15, "O_O_bonds": 0}, "structure_from_the_learned_potentials": {"cell_angstrom": [10.5, 10.5, 28.0], "elements": "O O Si O O O O O O Si Si Si Si O O Si O Si O O O Si Si O O Si O O Si O O O O Si O Si Si O O Si O O O O O O O O Si O O O Si O O O O Si Si Si Si O Si Si O O O O O Si O O Hf O O Hf O Hf Hf O O O Hf Hf O O Hf O Hf O Hf O O O Hf O Hf O O O O O Hf O O O O O O O O O O O O O O O O Hf O O Hf Hf O O O Hf O O Hf Hf O O O Hf O O Hf Hf O Hf Hf Hf O Mg O O Ca O Ca O Ca O Mg Mg O Mg O Ca", "tags": "1100100101001000111011101110101010011110011010010110010101100001001110102121212121212111222222121111122122221112111121111112112222112222122121221111111111111111", "positions_angstrom": [[9.172, 2.298, 12.662], [1.331, 1.841, 13.842], [0.344, 5.976, 6.099], [9.718, 9.804, 5.288], [4.149, 3.797, 10.362], [4.152, 6.838, 7.786], [7.251, 0.693, 5.172], [8.66, 4.544, 11.394], [0.529, 8.757, 7.407], [6.119, 1.217, 10.517], [0.458, 9.596, 8.779], [3.5, 6.407, 6.359], [5.374, 6.7, 13.628], [6.832, 5.11, 6.649], [0.654, 3.058, 7.831], [5.507, 4.121, 6.518], [6.792, 10.493, 9.658], [9.191, 8.462, 11.09], [8.241, 5.683, 9.008], [6.113, 8.684, 7.792], [2.088, 2.19, 9.866], [5.574, 3.896, 9.598], [7.815, 5.686, 10.532], [4.323, 5.068, 5.902], [0.11, 7.72, 11.495], [1.37, 8.731, 11.378], [5.938, 5.208, 13.688], [5.189, 3.599, 8.026], [0.687, 2.099, 9.104], [5.562, 2.706, 5.646], [4.423, 8.464, 9.85], [8.28, 10.356, 7.376], [3.16, 8.157, 18.927], [6.818, 10.139, 8.059], [4.544, 0.043, 5.256], [1.824, 3.151, 13.072], [3.45, 2.372, 10.665], [4.34, 9.663, 12.387], [9.578, 9.153, 9.622], [5.759, 1.071, 5.809], [3.595, 9.379, 7.406], [6.159, 7.937, 14.357], [6.598, 2.685, 9.952], [9.48, 6.137, 7.029], [2.268, 4.448, 13.954], [8.721, 3.647, 7.38], [3.735, 7.748, 5.397], [1.637, 9.179, 9.828], [0.486, 8.895, 5.772], [0.726, 3.807, 12.019], [8.081, 7.208, 11.055], [1.92, 6.02, 6.577], [4.563, 8.34, 8.21], [9.986, 2.498, 10.118], [1.916, 9.595, 5.328], [6.258, 5.192, 10.346], [0.292, 7.362, 5.203], [4.199, 8.344, 11.469], [9.753, 3.269, 11.535], [8.717, 0.44, 5.904], [3.476, 9.358, 5.778], [0.119, 4.393, 5.621], [10.071, 3.192, 6.615], [9.944, 7.072, 18.002], [9.642, 1.796, 5.902], [0.574, 0.648, 8.403], [2.644, 7.76, 11.807], [1.215, 10.018, 12.325], [4.48, 1.194, 10.286], [8.234, 5.179, 7.516], [8.825, 9.559, 12.194], [5.866, 0.78, 7.405], [6.66, 5.76, 21.301], [6.819, 8.287, 18.482], [4.912, 6.873, 21.01], [4.643, 9.029, 15.376], [6.659, 4.387, 22.773], [5.092, 3.938, 18.658], [1.413, 3.096, 22.401], [3.197, 2.888, 18.998], [3.162, 4.387, 22.772], [6.851, 3.022, 18.136], [8.412, 8.346, 22.397], [8.353, 9.629, 18.626], [1.414, 9.602, 20.814], [9.506, 8.477, 16.977], [8.539, 4.221, 18.47], [10.172, 0.251, 19.008], [3.16, 5.76, 21.299], [3.161, 9.637, 22.773], [10.162, 0.513, 21.297], [10.161, 4.39, 22.774], [3.162, 1.946, 22.828], [6.662, 7.196, 22.826], [1.343, 9.146, 18.852], [1.413, 4.351, 20.817], [3.066, 1.328, 17.637], [3.149, 5.447, 19.22], [5.956, 0.017, 15.045], [1.128, 7.446, 17.499], [3.945, 6.818, 14.466], [8.41, 4.351, 20.818], [8.412, 3.096, 22.401], [10.355, 5.597, 18.987], [10.162, 1.948, 22.825], [3.161, 7.196, 22.824], [4.912, 1.625, 21.011], [10.162, 7.199, 22.825], [4.879, 5.307, 17.183], [4.745, 7.856, 17.018], [6.566, 0.178, 19.194], [8.41, 9.601, 20.813], [4.634, 10.448, 17.12], [0.786, 7.183, 14.711], [3.12, 0.17, 19.245], [2.761, 9.53, 14.893], [8.411, 6.876, 21.01], [6.673, 5.358, 19.15], [4.573, 2.533, 16.958], [0.673, 8.968, 15.692], [1.92, 5.014, 16.997], [8.194, 0.641, 17.165], [6.343, 1.461, 16.493], [6.661, 0.51, 21.3], [10.201, 0.095, 15.192], [1.435, 2.397, 17.148], [10.161, 9.639, 22.767], [1.413, 8.346, 22.397], [4.911, 9.598, 20.816], [1.413, 1.628, 21.01], [10.056, 1.57, 17.206], [1.459, 3.958, 18.693], [4.912, 4.349, 20.815], [6.662, 1.946, 22.827], [6.662, 9.637, 22.772], [4.912, 8.344, 22.399], [6.438, 2.747, 15.094], [8.411, 1.627, 21.009], [3.161, 0.51, 21.301], [3.152, 6.549, 17.606], [1.411, 6.876, 21.008], [5.016, 9.266, 18.736], [10.161, 5.762, 21.301], [4.912, 3.095, 22.399], [10.119, 2.952, 18.924], [2.74, 0.272, 13.281], [3.12, 2.404, 12.271], [8.666, 6.096, 17.379], [4.54, 4.171, 15.211], [5.165, 7.182, 12.059], [0.311, 4.943, 15.494], [9.3, 3.362, 16.63], [7.069, 3.211, 13.06], [1.549, 10.221, 17.183], [10.184, 0.606, 13.247], [2.237, 6.564, 13.574], [9.96, 8.133, 19.285], [6.557, 6.602, 17.577], [6.459, 1.237, 12.061], [6.771, 9.783, 13.058]]}, "structure_after_r2SCAN": {"cell_angstrom": [10.5, 10.5, 28.0], "elements": "O O Si O O O O O O Si Si Si Si O O Si O Si O O O Si Si O O Si O O Si O O O O Si O Si Si O O Si O O O O O O O O Si O O O Si O O O O Si Si Si Si O Si Si O O O O O Si O O Hf O O Hf O Hf Hf O O O Hf Hf O O Hf O Hf O Hf O O O Hf O Hf O O O O O Hf O O O O O O O O O O O O O O O O Hf O O Hf Hf O O O Hf O O Hf Hf O O O Hf O O Hf Hf O Hf Hf Hf O Mg O O Ca O Ca O Ca O Mg Mg O Mg O Ca", "tags": "1100100101001000111011101110101010011110011010010110010101100001001110102121212121212111222222121111122122221112111121111112112222112222122121221111111111111111", "positions_angstrom": [[9.118, 2.174, 12.586], [1.262, 1.605, 13.717], [0.344, 5.976, 6.099], [9.718, 9.804, 5.288], [4.12, 3.722, 10.353], [4.152, 6.838, 7.786], [7.251, 0.693, 5.172], [8.637, 4.494, 11.392], [0.529, 8.757, 7.407], [6.062, 1.111, 10.53], [0.458, 9.596, 8.779], [3.5, 6.407, 6.359], [5.293, 6.415, 13.486], [6.832, 5.11, 6.649], [0.654, 3.058, 7.831], [5.507, 4.121, 6.518], [6.794, 10.446, 9.652], [9.168, 8.384, 11.02], [8.278, 5.646, 9.015], [6.113, 8.684, 7.792], [2.045, 2.166, 9.879], [5.552, 3.829, 9.607], [7.794, 5.63, 10.521], [4.323, 5.068, 5.902], [0.06, 7.568, 11.342], [1.345, 8.551, 11.272], [5.812, 4.908, 13.538], [5.189, 3.599, 8.026], [0.662, 2.094, 9.097], [5.562, 2.706, 5.646], [4.425, 8.428, 9.835], [8.28, 10.356, 7.376], [3.004, 7.704, 18.715], [6.818, 10.139, 8.059], [4.544, 0.043, 5.256], [1.761, 2.952, 13.026], [3.428, 2.293, 10.65], [4.278, 9.41, 12.404], [9.568, 9.15, 9.593], [5.759, 1.071, 5.809], [3.595, 9.379, 7.406], [6.117, 7.601, 14.235], [6.542, 2.605, 10.026], [9.48, 6.137, 7.029], [2.214, 4.216, 13.924], [8.721, 3.647, 7.38], [3.735, 7.748, 5.397], [1.644, 9.087, 9.76], [0.486, 8.895, 5.772], [0.674, 3.68, 12.006], [8.016, 7.169, 11.02], [1.92, 6.02, 6.577], [4.563, 8.34, 8.21], [9.924, 2.472, 10.062], [1.916, 9.595, 5.328], [6.255, 5.13, 10.287], [0.292, 7.362, 5.203], [4.152, 8.142, 11.419], [9.694, 3.19, 11.503], [8.717, 0.44, 5.904], [3.476, 9.358, 5.778], [0.119, 4.393, 5.621], [10.071, 3.192, 6.615], [9.798, 6.667, 17.788], [9.642, 1.796, 5.902], [0.574, 0.648, 8.403], [2.594, 7.547, 11.668], [1.163, 9.819, 12.227], [4.435, 1.103, 10.247], [8.234, 5.179, 7.516], [8.816, 9.458, 12.145], [5.866, 0.78, 7.405], [6.513, 5.302, 21.078], [6.688, 7.859, 18.244], [4.764, 6.415, 20.787], [4.503, 8.673, 15.192], [6.512, 3.928, 22.55], [4.925, 3.524, 18.446], [1.265, 2.638, 22.178], [3.049, 2.445, 18.799], [3.015, 3.929, 22.549], [6.69, 2.59, 17.97], [8.264, 7.888, 22.174], [8.213, 9.202, 18.412], [1.266, 9.143, 20.592], [9.36, 8.106, 16.771], [8.384, 3.819, 18.26], [10.028, -0.175, 18.806], [3.013, 5.302, 21.076], [3.013, 9.178, 22.55], [10.014, 0.055, 21.074], [10.014, 3.931, 22.551], [3.014, 1.488, 22.605], [6.514, 6.738, 22.603], [1.198, 8.706, 18.644], [1.265, 3.892, 20.594], [2.914, 0.901, 17.444], [3.02, 4.995, 18.99], [5.817, -0.324, 14.886], [0.962, 7.014, 17.276], [3.841, 6.597, 14.259], [8.262, 3.893, 20.596], [8.264, 2.638, 22.178], [10.193, 5.176, 18.771], [10.014, 1.49, 22.602], [3.013, 6.737, 22.601], [4.764, 1.166, 20.788], [10.014, 6.741, 22.602], [4.724, 4.894, 16.96], [4.598, 7.447, 16.806], [6.408, -0.258, 18.963], [8.262, 9.142, 20.59], [4.484, 10.03, 16.928], [0.637, 6.863, 14.497], [2.964, -0.285, 19.027], [2.614, 9.204, 14.755], [8.263, 6.417, 20.787], [6.531, 4.942, 18.908], [4.415, 2.123, 16.748], [0.504, 8.637, 15.49], [1.751, 4.598, 16.802], [8.059, 0.241, 16.975], [6.214, 1.082, 16.346], [6.513, 0.052, 21.078], [10.079, -0.215, 15.006], [1.281, 1.968, 16.972], [10.013, 9.181, 22.544], [1.265, 7.888, 22.174], [4.763, 9.14, 20.593], [1.265, 1.169, 20.787], [9.894, 1.185, 17.051], [1.31, 3.524, 18.48], [4.765, 3.89, 20.592], [6.515, 1.488, 22.604], [6.514, 9.179, 22.549], [4.764, 7.886, 22.177], [6.35, 2.411, 14.985], [8.264, 1.169, 20.787], [3.013, 0.052, 21.078], [2.999, 6.127, 17.399], [1.263, 6.418, 20.786], [4.878, 8.829, 18.522], [10.013, 5.303, 21.078], [4.765, 2.637, 22.176], [9.947, 2.532, 18.735], [2.652, 0.016, 13.24], [3.104, 2.294, 12.247], [8.554, 5.7, 17.125], [4.427, 3.764, 15.026], [5.111, 6.944, 11.924], [0.085, 4.691, 15.356], [9.147, 2.998, 16.45], [7.016, 2.975, 13.014], [1.394, 9.803, 16.995], [10.095, 0.404, 13.117], [2.124, 6.261, 13.433], [9.805, 7.705, 19.076], [6.408, 6.189, 17.326], [6.376, 1.024, 12.069], [6.722, 9.502, 12.981]]}, "run_times": ["melt and quench of 2 cells with the learned potential PET-MAD, 64 runs (160 atoms): 2,110 to 10,808 s each on 4 vCPUs (AMD EPYC, Intel Xeon).", "r²SCAN relaxation, 128 runs (160 atoms): 82 to 822 s each on 16 vCPUs (AMD EPYC, Intel Xeon).", "HSE06 single point, 4 runs (160 atoms): 378 to 899 s each on 16 vCPUs (AMD EPYC, Intel Xeon)."]}